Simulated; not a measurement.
{"formula": "NaTiSi2O6", "space_group": "P-1", "property": "Bader charges", "method": {"name": "r²SCAN+U (U = 1.4 eV on Ti), with Bader's analysis of the density", "program": "our DFT code", "known_error": "In our tests on over 100 crystals, our DFT code's and VASP's mean charges of an element differed by 0.01 e in the median, and by about 0.3 e at most, in perchlorates, where our DFT code's match a calculation with all the electrons."}, "notes": ["Sites are numbered by element in the order of the structure's list, and are given only where an element's atoms differ by 0.05 e or more.", "A Bader charge is not an oxidation state: in a salt it's usually smaller, and in an alloy it also counts how the atoms share the space.", "Our own script averages the atoms' charges, and gives any maximum of the density on a bond between two like atoms of a non-metal or metalloid to those atoms.", "The remaining notes are on the crystal's structure and ground state.", "r²SCAN+U can choose the wrong magnetic order, or give one to a crystal that really has none.", "A U can give moments to a compound with one d electron that really has none, as it does the metal SrVO₃, and VO₂, whose ions really pair.", "With a U, an order of the d orbitals can distort a crystal far more than it really does."], "structure": {"cell": {"a": 5.322, "b": 6.534, "c": 6.663, "alpha": 84.91, "beta": 77.48, "gamma": 77.77}, "sites": [["Na", "2i", 0.243, 0.1974, 0.2981], ["Ti", "2i", 0.255, 0.599, 0.9033], ["Si", "2i", 0.2419, 0.1219, 0.7941], ["Si", "2i", 0.2569, 0.7004, 0.3839], ["O", "2i", 0.0161, 0.1408, 0.657], ["O", "2i", 0.1505, 0.3048, 0.9605], ["O", "2i", 0.1909, 0.6086, 0.6141], ["O", "2i", 0.3022, 0.8866, 0.8898], ["O", "2i", 0.3546, 0.5355, 0.2002], ["O", "2i", 0.481, 0.8455, 0.3598]], "relaxed_in": "r²SCAN+U (U = 1.4 eV on Ti)", "starting_structure": "a measured one from the Crystallography Open Database"}, "values": {"mean_charges_e": {"Na": 0.89, "Ti": 2.11, "Si": 3.33, "O": -1.61}, "charges_of_unlike_sites_e": {"O1": -1.7, "O2": -1.57, "O3": -1.58, "O4": -1.55, "O5": -1.57, "O6": -1.7}, "mean_basin_volumes_Å3": {"Na": 8.0, "Ti": 8.1, "Si": 2.8, "O": 14.8}}, "ground_state": {"method": "r²SCAN+U", "program": "our DFT code", "energy_above_hull_meV_per_atom": 0, "magnetic_order": "antiferromagnetic"}, "notes_on_the_results": {"notes": ["The remaining notes are on the crystal's structure and ground state.", "The crystal's relaxation began in space group C2/c with 20 atoms in the primitive cell, and didn't keep that symmetry."]}, "run_times": {"this_property": ["Our DFT code, r²SCAN+U single point with Bader charges (40 atoms, 98 k-points, spin-polarised): 78 s on 16 vCPUs (AMD EPYC)."]}}